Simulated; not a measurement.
{"material": "amorphous Al₅₄K₂₅Si₁₆Sr₅ oxide", "nominal_atomic_percent": {"Al": 23.43, "K": 10.85, "O": 56.62, "Si": 6.94, "Sr": 2.17}, "how_its_cells_were_made": "The learned potential PET-MAD-S 1.6 cooled 6 melts of about 99 atoms (starting temperature 3200 to 3900 K) at 70 to 86 K/ps, with its pressure corrected to DFT's, to 45% of their starting temperature, and then to 300 K in a few ps. VASP, in r²SCAN+rVV10 without spin, then relaxed each glass's atoms and volume at 0 K. Springs kept the hot anions from pairing. So fast a quench leaves more disorder than a real glass has, and the composition may really crystallise or unmix.", "cell": "Number 5 of 6. One cell's values scatter about the glass's.", "atoms_in_the_cell": {"Al": 23, "K": 11, "O": 56, "Si": 7, "Sr": 2}, "structure": {"method": "A learned potential's quench, last relaxed in r²SCAN+rVV10 by our DFT code.", "cubic_cell_side_angstrom": 11.479, "positions_angstrom": {"Al": [[6.79, 0.18, 3.01], [4.09, 4.51, 4.48], [10.87, 0.75, 0.49], [3.77, 7.53, 5.2], [0.44, 3.54, 0.05], [8.13, 5.99, 9.54], [6.56, 10.85, 0.33], [9.95, 5.39, 0.75], [1.69, 4.95, 2.65], [0.85, 7.65, 3.94], [1.94, 2.36, 4.54], [1.38, 7.35, 1.09], [6.87, 2.43, 6.99], [9.21, 10.19, 10.59], [2.76, 3.71, 9.58], [0.72, 9.85, 11.15], [10.38, 5.21, 3.88], [8.33, 0.4, 5.64], [9.32, 7.59, 5.23], [6.71, 9.2, 4.64], [10.53, 7.46, 10.77], [11.24, 2.48, 2.7], [1.81, 0.91, 10.23]], "K": [[6.46, 6.33, 6.18], [3.88, 6.58, 10.81], [2.1, 8.71, 8.25], [7.77, 3.26, 3.04], [10.58, 0.68, 8.28], [8.39, 8.1, 1.96], [11.19, 10.66, 3.44], [3.55, 0.77, 7.45], [8.03, 2.3, 10.83], [0.09, 4.97, 8.49], [4.43, 2.22, 1.13]], "O": [[0.44, 10.94, 0.99], [6.85, 0.73, 1.37], [4.9, 10.07, 0.43], [3.8, 6.93, 6.87], [5.12, 0.58, 3.51], [9.7, 0.34, 10.75], [2.67, 4.99, 8.35], [4.28, 6.19, 4.18], [9.04, 6.44, 11.04], [4.43, 3.81, 10.24], [7.75, 7.79, 4.57], [5.0, 8.8, 4.95], [10.1, 1.67, 1.75], [11.3, 6.58, 0.61], [2.43, 6.04, 1.55], [0.99, 1.52, 3.39], [10.27, 4.02, 11.23], [7.79, 9.73, 11.43], [9.59, 8.26, 6.77], [7.96, 1.08, 7.24], [7.5, 10.3, 5.79], [6.64, 9.91, 3.01], [10.57, 7.48, 9.03], [2.54, 3.9, 3.79], [8.84, 5.19, 8.1], [6.89, 4.93, 10.21], [10.13, 3.42, 6.75], [4.25, 10.07, 9.12], [3.33, 1.51, 5.03], [0.63, 1.82, 11.23], [10.1, 0.99, 5.56], [5.67, 1.63, 6.01], [7.6, 3.83, 6.14], [0.86, 2.5, 5.91], [1.64, 8.34, 11.13], [1.33, 8.43, 2.45], [5.24, 5.4, 8.31], [9.12, 9.81, 8.85], [4.09, 4.33, 6.21], [5.14, 3.2, 3.89], [0.57, 3.82, 1.83], [10.5, 3.36, 4.16], [9.48, 5.65, 5.44], [1.05, 10.88, 9.74], [10.5, 9.13, 11.17], [1.66, 4.38, 10.71], [6.29, 2.93, 8.55], [7.88, 7.55, 8.74], [2.14, 8.12, 5.0], [3.33, 0.43, 10.97], [7.86, 0.97, 4.08], [2.23, 2.14, 9.07], [0.56, 5.83, 3.74], [9.44, 5.32, 2.42], [5.96, 0.14, 10.28], [10.62, 7.96, 4.18]], "Si": [[9.3, 8.27, 8.32], [4.87, 1.75, 4.62], [3.87, 5.41, 7.38], [8.96, 4.54, 6.64], [4.47, 10.86, 10.49], [5.72, 4.21, 9.34], [10.78, 2.45, 5.58]], "Sr": [[3.98, 9.83, 2.81], [6.71, 10.43, 8.17]]}}, "density": {"method": "The volume that VASP's r²SCAN+rVV10 gave after the learned potential's quench.", "known_error": "It was 4% from the measured density (root mean square) in 45 oxide glasses and dense films.", "g_per_cm3": 2.55}, "thermal_conductivity": {"method": "Calculated by the harmonic theory of Allen and Feldman, in r²SCAN+rVV10 without spin, by our plane-wave PAW DFT code. That relaxed the cell's atoms again at its volume, to 0.003 eV/Å, and found its force constants by perturbation theory, at 500 eV and Γ. They were interpolated to 4×4×4 wavevectors, with the long-ranged forces of the Born charges. A mode's diffusivity sums its couplings to the others by the heat flux, and we gave that sum's delta function a Gaussian's standard deviation of 1.3 meV, which is four spacings of the lower half of the modes. The modes have Bose–Einstein statistics, and the structure is frozen at every temperature. Anharmonicity, the long free paths of sound waves, any electrons' heat and a film's interfaces are left out.", "known_error": "It usually reads low, and it failed its check on films. For about 55 bulk oxide glasses at room temperature, it gave a median 0.8 of the measured value, and 0.65 to 1.1 for eight in ten. About a quarter of those were measured as diffusivities, which we multiplied by our own heat capacities. For 19 oxide and nitride films the median was 0.8 too, but that range was 0.5 to 1.6, and it predicted the changes between one laboratory's films no better than assuming none. In–Zn and In–Ga–Zn oxides read 0.45 to 0.75, and no oxide of Hf or Zr could be checked. Other temperatures are nearly unchecked, and the cold values can be much lower still, as Si₃N₄'s was at 100 K.", "at_300_k_w_per_m_k": 0.726, "along_x_y_and_z_at_300_k_w_per_m_k": [0.761, 0.743, 0.674], "by_temperature_w_per_m_k": {"100 K": 0.383, "150 K": 0.519, "200 K": 0.612, "250 K": 0.678, "300 K": 0.726, "400 K": 0.789, "500 K": 0.827, "600 K": 0.85}}, "dielectric_response": {"method": "Perturbation theory in r²SCAN+rVV10 by our DFT code, on a shifted 2×2×2 mesh, with the ions' part from the harmonic modes at Γ. One soft mode can dominate that part in a cell.", "known_error": "These weren't themselves checked against measurements. In 356 oxide cells both constants were a median 2% above those of a method in VASP, whose static constant erred by about 25% against measured oxides. That one was 1.6 to 1.8 times too high for five of nine films with much La or Zr, and only 0.4 to 0.6 of the four highest measured constants, those of Nb₂O₅, SrTa₂O₆, LaLuO₃ and a bismuth borate.", "electronic_dielectric_constant": 2.36, "static_dielectric_constant": 8.26, "mean_born_charges_e": {"Al": 2.44, "K": 1.18, "O": -1.68, "Si": 2.91, "Sr": 2.4}}, "run_times": ["r²SCAN+rVV10 relaxation, perturbation theory with a field and Allen–Feldman sums in our DFT code (99 atoms): 455 s on 16 vCPUs (AMD EPYC)."]}